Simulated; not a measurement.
{"conductor": "Mo (bcc)", "boundary": "Σ7 (321)[-111] symmetric tilt boundary", "disorientation_deg": 38.2, "guest": "N", "series": ["The resistance that guests add to the Σ7 (321)[-111] symmetric tilt boundary of Mo (bcc)", "The resistance that N adds to conductors' grain boundaries"], "method": "Landauer transmission at zero bias between two semi-infinite perfect crystals, from plane-wave PAW DFT in our DFT code, in r²SCAN, PBEsol and LAK (the meta-GGA of Lebeda, Aschebrock and Kümmel), all on one structure. The junction's potential comes from a slab of 60 atoms, with about 15 Å or more of each crystal, k-points that span 38 Å or more, a Gaussian smearing of 0.1 eV and no search for lower electronic states. Each crystal's potential comes from a bulk run of its own. The plane waves fade out smoothly around 510 eV in r²SCAN, 480 eV in PBEsol and 570 eV in LAK. The conductance per area, G, is averaged over the electrons' energies at 300 K, with the atoms at rest, and is summed over 1,350 inequivalent k-points in r²SCAN, which the program refined. With G₁ and G₂ the perfect crystals' ballistic conductances, the specific resistance is 1/G − (1/G₁ + 1/G₂)/2, a formula that takes the arriving electrons' directions to be randomised. 1 fΩ m² is 10⁻¹⁵ Ω m². Those sizes and methods are of the cell with 5.38 guests per nm². The clean boundary has the same cutoffs, in its own repeat.", "structure_found_by": "The clean boundary is flat, ordered and at 0 K. 2,444 trials on interatomic potentials, ranked by the learned potential PET-MAD, proposed its forms. r²SCAN relaxed the best in a periodic bicrystal, whose boundaries are about 13 Å apart, and this is the lowest that ended soundly, or the simplest that ties with it. It was then set between two perfect crystals at r²SCAN's lattice, which were held at the offset of that bicrystal's grains, and r²SCAN relaxed the 20 Å between them again, in a slab with about 7 Å or more of each. At 1.08 guests per nm², a learned potential proposed the guest's sites, r²SCAN relaxed 7 of them, and the lowest sound one was taken. Each denser cell starts from that site in a smaller repeat, with no new search, so it needn't be the lowest form at its coverage, and whether it would form wasn't calculated. Every cell was relaxed as a bicrystal with guests at one of its two boundaries, whose grains could part and slide, and then between perfect crystals as the clean one was. The guests are an ordered array, and not a random one. The dilute guest had no moment over 0.1 μB, so no cell has spin.", "tests": "On 15 ordered grain boundaries in 11 conductors, 25 Å of each crystal in the slab changed the resistance by at most 0.5%. Relaxing a region about 10 Å thicker around each of those boundaries changed its resistance by at most 2%. As a second code, SIESTA with TBtrans repeated 200 of our smaller ordered boundaries in PBEsol, on the same structures and by the same formula. Of those, 95 had a guest, and 183 were drawn at random. It gave no result on 2 more. Our DFT code's whole resistance differed from SIESTA's by a median 1.3%, and by at most 20%. In seven null tests, in which the guest was the host's own atom in a shaken supercell, the resistance came within 1.5% of the clean boundary's, and our margin for a real change is twice that. Without the refined run, what the guests add in the main method moved by a median 0.2% of the clean boundary's resistance, and by at most 3%, in 51 cells of 19 cases. A null test at copper's coherent twin was then 3.6% off, so without that run the margin is 7% at a boundary that reflects under a tenth.", "lab_check": "We found no usable measurement of what a known amount of an impurity adds to a boundary's resistance. On elemental metals' clean boundaries this method missed its lab check, as in earlier studies, since real polycrystals resisted up to several times as much.", "the_dilute_site": {"about": "In r²SCAN, PBEsol and RPBE, on r²SCAN's structures, scaled to each method's lattice, at a fixed length and at 0 K. A negative energy favours the boundary over the guest's lowest site in the bulk. In 20 tests, twice the area moved such an energy by about 0.04 eV on average (3 to 6% of the mean size), and by 0.2 eV at most. The lab check above isn't of these energies.", "sort": "an added atom", "distance_from_the_boundary's_plane_A": 0.63, "segregation_energy_eV": {"r²SCAN": -1.74, "PBEsol": -1.71, "RPBE": -1.6}}, "by_coverage": [{"guests_per_nm2": 1.08, "guests'_spacing_along_their_rows_and_between_those_A": [9.3, 9.9], "doubts": ["Some of these results are doubtful; see the notes after them."], "results": {"r²SCAN": {"specific_resistance_fOhm_m2": 0.787, "conductance_per_fOhm_m2": 0.6152, "perfect_crystal's_ballistic_conductance_per_fOhm_m2": 1.19, "percent_of_channels_reflected": 48.4, "program's_estimate_of_the_k_sum's_error_in_the_conductance_percent": 0.8}, "PBEsol": {"specific_resistance_fOhm_m2": 0.756, "conductance_per_fOhm_m2": 0.638, "perfect_crystal's_ballistic_conductance_per_fOhm_m2": 1.23, "percent_of_channels_reflected": 48.2, "program's_estimate_of_the_k_sum's_error_in_the_conductance_percent": 0.7}, "LAK": {"specific_resistance_fOhm_m2": 0.825, "conductance_per_fOhm_m2": 0.5889, "perfect_crystal's_ballistic_conductance_per_fOhm_m2": 1.15, "percent_of_channels_reflected": 48.6, "program's_estimate_of_the_k_sum's_error_in_the_conductance_percent": 0.8}}, "clean_boundary's_specific_resistance_fOhm_m2": {"r²SCAN": 0.767, "PBEsol": 0.739, "LAK": 0.802}, "added_resistance_fOhm_m2": {"r²SCAN": 0.02, "PBEsol": 0.018, "LAK": 0.024}, "added_as_percent_of_the_clean": {"r²SCAN": 3, "PBEsol": 2, "LAK": 3}, "agreement": "The change is within our margin of 3% in every method.", "in_r²SCAN": {"guest's_neighbours_within_1.25_times_its_shortest_bonds_A": {"Mo": [2.05, 2.07, 2.08, 2.09, 2.12, 2.17]}, "widening_over_the_clean_boundary_A": 0.05, "grains'_slide_from_the_start_A": 0.15, "largest_change_in_a_distance_under_3.5_A_from_the_start_A": 0.05, "guest's_Bader_charge_e": -1.56}, "notes_on_the_results": {"doubts": ["In r²SCAN and PBEsol and LAK this cell or the clean one lacks the second, refined self-consistent run, so their difference is less sure.", "In the transmission's longer slab r²SCAN leaves a force of 0.12 eV/Å on a relaxed atom."]}}, {"guests_per_nm2": 2.69, "guests'_spacing_along_their_rows_and_between_those_A": [5.5, 6.8], "doubts": ["Some of these results are doubtful; see the notes after them."], "results": {"r²SCAN": {"specific_resistance_fOhm_m2": 0.893, "conductance_per_fOhm_m2": 0.5772, "perfect_crystal's_ballistic_conductance_per_fOhm_m2": 1.19, "percent_of_channels_reflected": 51.5, "program's_estimate_of_the_k_sum's_error_in_the_conductance_percent": 0.7}, "PBEsol": {"specific_resistance_fOhm_m2": 0.852, "conductance_per_fOhm_m2": 0.601, "perfect_crystal's_ballistic_conductance_per_fOhm_m2": 1.23, "percent_of_channels_reflected": 51.2, "program's_estimate_of_the_k_sum's_error_in_the_conductance_percent": 0.7}, "LAK": {"specific_resistance_fOhm_m2": 0.946, "conductance_per_fOhm_m2": 0.5499, "perfect_crystal's_ballistic_conductance_per_fOhm_m2": 1.15, "percent_of_channels_reflected": 52.0, "program's_estimate_of_the_k_sum's_error_in_the_conductance_percent": 0.7}}, "clean_boundary's_specific_resistance_fOhm_m2": {"r²SCAN": 0.767, "PBEsol": 0.739, "LAK": 0.802}, "added_resistance_fOhm_m2": {"r²SCAN": 0.127, "PBEsol": 0.114, "LAK": 0.144}, "added_as_percent_of_the_clean": {"r²SCAN": 17, "PBEsol": 15, "LAK": 18}, "agreement": "All 3 methods with a value have it raise the resistance, by 15% to 18%.", "in_r²SCAN": {"guest's_neighbours_within_1.25_times_its_shortest_bonds_A": {"Mo": [2.06, 2.08, 2.09, 2.1, 2.11, 2.19]}, "widening_over_the_clean_boundary_A": 0.13, "grains'_slide_from_the_start_A": 0.26, "largest_change_in_a_distance_under_3.5_A_from_the_start_A": 0.18, "guest's_Bader_charge_e": -1.56}, "notes_on_the_results": {"doubts": ["In r²SCAN and PBEsol and LAK this cell or the clean one lacks the second, refined self-consistent run, so their difference is less sure.", "In the transmission's longer slab r²SCAN leaves a force of 0.12 eV/Å on a relaxed atom."]}}, {"guests_per_nm2": 5.38, "guests'_spacing_along_their_rows_and_between_those_A": [2.7, 6.8], "doubts": ["Some of these results are doubtful; see the notes after them."], "results": {"r²SCAN": {"specific_resistance_fOhm_m2": 1.08, "conductance_per_fOhm_m2": 0.5203, "perfect_crystal's_ballistic_conductance_per_fOhm_m2": 1.19, "percent_of_channels_reflected": 56.4, "program's_estimate_of_the_k_sum's_error_in_the_conductance_percent": 0.7}, "PBEsol": {"specific_resistance_fOhm_m2": 1.04, "conductance_per_fOhm_m2": 0.5404, "perfect_crystal's_ballistic_conductance_per_fOhm_m2": 1.23, "percent_of_channels_reflected": 56.2, "program's_estimate_of_the_k_sum's_error_in_the_conductance_percent": 0.7}, "LAK": {"specific_resistance_fOhm_m2": 1.13, "conductance_per_fOhm_m2": 0.4989, "perfect_crystal's_ballistic_conductance_per_fOhm_m2": 1.15, "percent_of_channels_reflected": 56.5, "program's_estimate_of_the_k_sum's_error_in_the_conductance_percent": 0.7}}, "clean_boundary's_specific_resistance_fOhm_m2": {"r²SCAN": 0.767, "PBEsol": 0.739, "LAK": 0.802}, "added_resistance_fOhm_m2": {"r²SCAN": 0.317, "PBEsol": 0.3, "LAK": 0.332}, "added_as_percent_of_the_clean": {"r²SCAN": 41, "PBEsol": 41, "LAK": 41}, "agreement": "All 3 methods with a value have it raise the resistance, by 41%.", "in_r²SCAN": {"guest's_neighbours_within_1.25_times_its_shortest_bonds_A": {"Mo": [2.08, 2.09, 2.1, 2.13, 2.14, 2.24]}, "widening_over_the_clean_boundary_A": 0.25, "grains'_slide_from_the_start_A": 0.43, "largest_change_in_a_distance_under_3.5_A_from_the_start_A": 0.76, "guest's_Bader_charge_e": -1.52}, "notes_on_the_results": {"doubts": ["From its start at the searched site the grains slid by 0.4 Å, and neighbours' distances changed by up to 0.8 Å. So the boundary has changed its form, and the added resistance includes that.", "In r²SCAN and PBEsol and LAK this cell or the clean one lacks the second, refined self-consistent run, so their difference is less sure.", "In the transmission's longer slab r²SCAN leaves a force of 0.12 eV/Å on a relaxed atom."]}}], "the_boundary": {"about": "In r²SCAN, for the clean boundary in the periodic bicrystal. A bond joins atoms within 3.8 Å. An atom is disturbed if its neighbours lie, as a root mean square, over a tenth of the shortest bond from their places in either grain.", "lattice_constants_A": [3.151, 3.151, 3.151], "energy_J_m2": 1.988, "excess_volume_A3_per_A2": 0.24, "repeat's_area_A2": 18.6, "the_boundary's_plane_is": "no mirror or glide plane", "disturbed_atoms_per_nm2": 32.3, "net_bonds_missing_per_nm2": 10.8, "shortest_distances_A": {"bicrystal": {"Mo–Mo": 2.5}, "bulk": {"Mo–Mo": 2.73}}}, "structure_at_5.38_guests_per_nm2": {"guest's_place_among_the_atoms_between_counted_from_0": 12, "repeat_in_the_plane_A": [[2.7287, 0.0, 0.0], [-0.9096, 6.8065, 0.0]], "lower_crystal": {"fills_the_heights_below_A": 3.282, "vectors_A": [[2.7287, 0.0, 0.0], [-0.9096, 6.8065, 0.0], [-0.9096, 2.4309, 0.8421]], "atoms_A": [["Mo", -0.014, 4.62, 6.229]]}, "atoms_between_A": [["Mo", 1.81, 4.13, 3.707], ["Mo", 0.897, 6.561, 4.541], ["Mo", 0.894, 2.183, 5.386], ["Mo", -0.015, 4.614, 6.229], ["Mo", -0.012, 0.237, 7.061], ["Mo", 1.803, 2.673, 7.911], ["Mo", 0.894, 5.105, 8.76], ["Mo", 0.907, 0.733, 9.57], ["Mo", -0.004, 3.177, 10.479], ["Mo", 1.765, 5.549, 11.283], ["Mo", 1.875, 1.276, 12.031], ["Mo", 0.709, 3.659, 13.374], ["N", 0.55, 1.575, 13.618], ["Mo", -0.202, 6.147, 13.662], ["Mo", 1.876, 1.38, 15.21], ["Mo", 1.742, 5.565, 16.014], ["Mo", 0.012, 3.208, 16.822], ["Mo", 0.902, 0.764, 17.678], ["Mo", 0.894, 5.15, 18.522], ["Mo", 1.816, 2.708, 19.354], ["Mo", -0.012, 0.281, 20.205], ["Mo", -0.006, 4.65, 21.036], ["Mo", 0.897, 2.227, 21.889], ["Mo", 0.907, 6.597, 22.718]], "upper_crystal": {"fills_the_heights_above_A": 23.146, "vectors_A": [[-2.7287, 0.0, 0.0], [0.9096, -6.8065, 0.0], [0.9096, -2.4309, 0.8421]], "atoms_A": [["Mo", 1.809, 2.714, 19.357]]}}, "run_times": ["r²SCAN relaxation between two leads, in our DFT code, 2 runs (39 to 40 atoms): 66 to 106 s each on 16 vCPUs (AMD EPYC).", "r²SCAN relaxation of a bicrystal and its third vector, in our DFT code, 2 runs (150 to 151 atoms): 231 to 549 s each on 32 vCPUs (AMD EPYC, Intel Xeon).", "r²SCAN relaxation between two leads, in our DFT code (196 atoms): 539 s on 32 vCPUs (AMD EPYC).", "r²SCAN transmission in our DFT code, 2 runs (119 to 296 atoms): 143 to 562 s each on one H100.", "PBEsol transmission in our DFT code, 2 runs (119 to 296 atoms): 124 to 524 s each on one H100.", "LAK transmission in our DFT code, 2 runs (119 to 296 atoms): 167 to 669 s each on one H100.", "r²SCAN transmission in our DFT code, 2 runs (59 to 60 atoms): 1,164 to 2,461 s each on 16 vCPUs (AMD EPYC, Intel Xeon).", "PBEsol transmission in our DFT code, 2 runs (59 to 60 atoms): 1,429 to 1,683 s each on 16 vCPUs (Intel Xeon, Intel Xeon 6975P-C).", "LAK transmission in our DFT code, 2 runs (59 to 60 atoms): 1,426 to 2,984 s each on 16 vCPUs (AMD EPYC, AMD EPYC 9755).", "r²SCAN relaxation of a bicrystal and its third vector, in our DFT code, 4 runs (30 to 61 atoms): 101 to 409 s each on 16 vCPUs (AMD EPYC 9755, Intel Xeon, Intel Xeon 6975P-C).", "r²SCAN relaxation between two leads, in our DFT code (79 atoms): 15 s on one H100."]}